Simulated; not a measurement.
{"formula": "Na3OsCl8", "space_group": "C222", "property": "band gap", "method": {"name": "HSE06, without phonons or spin–orbit coupling", "program": "dft", "known_error": "In our one test on a magnet of a 4d or 5d metal HSE06's gap was about 2 eV wider than the measured one, and in 44 magnetic insulators of 3d metals it missed by 0.7 eV on average."}, "notes": ["Whether the gap is direct is judged in the zone of the magnetic cell, which is twice as large as the crystal's primitive cell and folds its bands.", "HSE06 with spin–orbit coupling isn't set up here for magnets.", "Spin–orbit coupling, which is left out, may change this gap.", "The remaining notes are on the crystal's structure and ground state.", "The ground state's two gaps alone don't show whether spin–orbit coupling has inverted the bands.", "The magnetic orders were compared without spin–orbit coupling, which is strong on Os, and can change which is lowest.", "r²SCAN+rVV10 can choose the wrong magnetic order, or give one to a crystal that really has none."], "structure": {"cell": {"a": 7.535, "b": 10.568, "c": 7.951}, "sites": [["Na", "2a", 0, 0, 0], ["Na", "4k", 0.25, 0.25, 0.7761], ["Os", "2d", 0, 0, 0.5], ["Cl", "4g", 0, 0.2493, 0], ["Cl", "4h", 0, 0.219, 0.5], ["Cl", "8l", 0.2198, -0.0048, 0.7038]], "relaxed_in": "r²SCAN+rVV10", "starting_structure": "a calculated one from the Alexandria database"}, "values": {"band_gap_eV": 0.74, "gap_type": "direct", "least_direct_gap_eV": 0.74, "band_gap_with_spin_orbit_eV": null}, "ground_state": {"method": "r²SCAN+rVV10", "program": "dft", "energy_above_hull_meV_per_atom": 96, "band_gap_eV": 0.17, "band_gap_with_spin_orbit_eV": 0.09, "magnetic_order": "antiferromagnetic"}, "run_times": {"this_property": ["HSE06 single point with band energies, 2 runs (24 atoms, 16 k-points, spin-polarised): 54 s (bands at 4 k-points) and 2.2 min (bands at 3 k-points) on 16 vCPUs.", "HSE06 single point with band energies (24 atoms, 16 k-points, bands at 3 k-points, spin-polarised): 94 s on 32 vCPUs (Intel Xeon).", "PBEsol+U single point, 3 runs (24 atoms, 9 k-points, spin-polarised): 22 to 83 s each on 4 vCPUs (Intel Xeon), summing to 2.4 min.", "PBEsol+U search for the lowest filling of the orbitals (24 atoms, 9 k-points, spin-polarised, light settings): 3.1 min on 4 vCPUs (Intel Xeon).", "PBEsol+U single point (24 atoms, 9 k-points, spin-polarised): 48 s on 4 vCPUs (Intel Xeon).", "Together these used 2.1 vCPU-hours."]}}